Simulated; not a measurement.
{"step": "Al(Me-amd)(C2H5)2* → Al(C2H5)2* + Me-amd*", "abbreviations": {"Me-amd": "N,N'-dimethylacetamidinate, C4H9N2"}, "face": "RhAl(110)", "about": "Part of a network of reactions for the thermal atomic layer deposition of RhAl on itself. The slab was cut from the crystal at rev-vdW-DF2's lattice (a = 2.990 Å), and is 6.4 Å thick, with its lowest 50% of atoms held and Al and Rh outermost. In rev-vdW-DF2 it had the lowest surface energy of 8 endings of 5 low-index faces that aren't polar, each in its smallest cell, at chemical potentials midway between those of the film's equilibria with its two neighbouring solids. In rev-vdW-DF2's tests of this slab with Cl, CO and an adatom, a finer k-mesh than the energies' moved an energy of adsorption by up to 0.04 eV (2.3%), a wider cell (where the site was the same) by 0.009 eV (0.5%), and more held layers by 0.06 eV (3.7%), where the percentages are of those energies' mean size.", "method": "Plane-wave PAW DFT in our DFT code. rev-vdW-DF2 made the structures and vibrations, from starts that learned potentials proposed, and r²SCAN+rVV10, optB88-vdW and RPBE are single points on those structures. optB88-vdW is close kin to rev-vdW-DF2, so their agreement shows little, and RPBE has no dispersion, so it binds large fragments too weakly. A star marks what is adsorbed. Each fragment is alone in its cell on a clean face, where a film that grows is crowded and rough. Energies are electronic, with no zero-point energy unless they say so. The slab is Al56Rh56, with its lowest 56 atoms held, in a cell of 1.77 nm² by 25 Å, with a dipole correction. Its k-mesh is 2×2 shifted for structures and 2×2 shifted for energies, which are extrapolated from a Gaussian smearing of 0.2 eV. Each energy had a search for lower electronic states. rev-vdW-DF2's also tested for a magnet, and the other methods have spin only where it found one. Wavenumbers are with the slab held still, so by the reduced mass the stretch of a bond to one of its atoms is too low, by up to about half where that atom is much the lighter. Reactants and products are each at their lowest found, and apart, from runs that aren't among those timed here. Free molecules and solids were relaxed in rev-vdW-DF2 too, in cells and meshes of their own, and each method has one cutoff for them and the slab. Atoms count as bonded within 1.22 times the sum of their covalent radii plus 0.1 Å, and hollows of different stacking aren't told apart.", "search": "The learned potential PET-MAD began 32 scans, and refined the lowest, which it also tried at 24 other places. Another learned potential climbed from 32 copies of the lowest tops. DFT tried 4 of the lowest paths, and a lower one may exist. Moves between sites and conformers are taken to be faster than the step. One calculator jumped between all these structures, which is the likely cause of any warning on its trajectory's energy.", "known_errors": ["Against 15 barriers of small molecules on Ru, Rh, Ir and NiAl, derived from measurements (three are those of functionals that match molecular beams, one of them RPBE), the mean absolute error was 0.41 eV (46% of the mean size) in rev-vdW-DF2, 0.50 (55%) in r²SCAN+rVV10, 0.35 (39%) in optB88-vdW and 0.16 (18%) in RPBE. On average rev-vdW-DF2 put the 7 from the gas 0.56 eV (77%) too low, the 5 splittings on the surface 0.29 eV (31%) too low and the 3 recombinations 0.28 eV (22%) too high. In rev-vdW-DF2, 29 differences between them of over 0.2 eV (0.87 on average) were 58% off, and 86% had the right sign. So rev-vdW-DF2 missed our pass mark (0.2 eV and 25%, with differences under 50% off and 85% right in sign). RPBE met it. Trends between faces are barely tested. No measured case had a halogen, a precursor or a large ligand, or was on Mo or a silicide.", "In all 26 whole reactions that were checked against tabulated enthalpies (of metal halides, carbonyls and RuO₄), all four methods put the way from the gaseous precursor to the film too far uphill, by a mean 1.6 to 1.9 eV a molecule (47% to 57% of the mean size). Their spread doesn't show this error, and how it's shared among the steps is unknown.", "A random 162 steps were searched again on PET-MAD alone, about three times as hard and from another seed. In rev-vdW-DF2 its top was over 0.1 eV lower (about 14% of a typical barrier) in 24, and that much higher in 11. Only 10 of the lower ones were converged saddles that lead to the products, and those were at most 0.5 eV lower.", "As a test of the program alone, VASP made r²SCAN+rVV10 single points on the same structures for 1099 steps of smaller fragments without spin. Its barriers differed from our DFT code's by a mean 0.004 eV (0.6% of their mean size), and by at most 0.03."], "outcome": "On the lowest proposed path DFT couldn't converge this step's saddle, so the barrier is only an estimate, which may be too high or too low. The top is no stationary point: DFT relaxed it with its reacting coordinates held where PET-MAD's path was highest, and with springs on any other bond within the adsorbate that was about to part. ", "reaction_energy_eV": {"rev-vdW-DF2": 0.08, "r²SCAN+rVV10": 0.0, "optB88-vdW": 0.2, "RPBE": -0.25, "range": "0.45 eV, 340% of their mean size (0.20 eV without RPBE)", "signs": "differ, but only by RPBE's"}, "in_rev-vdW-DF2": {"apart": {"Al(Me-amd)(C2H5)2*": "Al to 1 Al and 1 Rh; N to 1 Al; N to 1 Rh", "Al(C2H5)2*": "Al to 2 Al and 2 Rh; C to 1 Rh", "Me-amd*": "N to 1 Al; N to 1 Rh"}, "at_the_top": {"bonds_to_the_slab_Å": {"Al1–Rh(s)": [2.45], "N20–Al(s)": [2.0], "N26–Al(s)": [2.22], "N26–Rh(s)": [2.32]}, "own_bonds_Å": {"Al1–C2": 2.0, "C2–C5": 1.54, "Al1–C9": 2.01, "C9–C12": 1.54, "C16–N20": 1.48, "N20–C21": 1.34, "C21–C22": 1.5, "C21–N26": 1.36, "N26–C27": 1.48}, "bader_charge_e": -0.21, "bader_charges_e": {"Al1": 2.08, "C2": -0.64, "C5": 0.04, "C9": -0.63, "C12": 0.01, "C16": 0.29, "N20": -1.38, "C21": 0.97, "C22": 0.01, "N26": -1.22, "C27": 0.3}, "work_function_eV": {"clean": 5.02, "with_it": 4.25}, "d_band_centre_of_the_bonded_atoms_when_clean_eV": -1.62, "largest_move_of_a_slab_atom_Å": 0.15, "structure_Å": "Al1 0.00 0.00 2.29; C2 0.19 1.66 3.40; H3 -0.64 2.34 3.12; H4 1.10 2.20 3.08; C5 0.18 1.44 4.92; H6 -0.78 1.01 5.26; H7 0.32 2.38 5.48; H8 0.97 0.75 5.25; C9 -0.64 -1.58 3.35; H10 -0.23 -1.52 4.37; H11 -0.28 -2.54 2.93; C12 -2.18 -1.62 3.43; H13 -2.63 -1.70 2.42; H14 -2.55 -2.48 4.01; H15 -2.60 -0.70 3.89; C16 2.61 -1.97 2.82; H17 3.65 -2.28 3.01; H18 2.15 -2.74 2.18; H19 2.05 -1.95 3.77; N20 2.55 -0.68 2.11; C21 3.21 0.37 2.62; C22 3.71 0.34 4.04; H23 4.81 0.29 4.05; H24 3.32 -0.52 4.59; H25 3.42 1.25 4.58; N26 3.48 1.43 1.84; C27 4.02 2.61 2.55; H28 4.91 2.37 3.15; H29 4.33 3.38 1.82; H30 3.25 3.08 3.19; Rh(s) -0.20 0.13 -0.15; Al(s) 2.22 -0.75 0.13; Al(s) 4.71 0.96 0.05; Rh(s) 2.28 1.95 -0.09"}}, "notes": ["Whatever has over nine atoms other than H is in a wider cell than the rest. Each energy is taken against its own cell's clean slab.", "In RPBE the reactant lies above the free molecule at this structure, so that method's rates here mean little.", "No barrier was sought between the gas and its adsorbed state.", "In optB88-vdW the top lies below the reactants or the products, so the barrier is only the rise to the higher of those."], "run_times": ["a search for a fragment's poses with the learned potential PET-MAD (142 atoms): 1,314 s on 16 vCPUs (AMD EPYC).", "a search for a step's saddles with the learned potential PET-MAD (142 atoms): 1,280 s on 16 vCPUs (AMD EPYC).", "rev-vdW-DF2 search for a saddle and its ends in our DFT code, with the learned potential PET-MAD choosing the steps, 2 runs (142 atoms): 261 to 4,011 s each on 16 vCPUs (AMD EPYC, Intel Xeon).", "rev-vdW-DF2 relaxation of a slab in our DFT code (112 atoms): 67 s on 16 vCPUs (AMD EPYC).", "rev-vdW-DF2 single point on a slab in our DFT code, with a search for lower electronic states, 3 runs (112 to 142 atoms): 44 to 496 s each on 16 vCPUs (AMD EPYC, Intel Xeon).", "r²SCAN+rVV10 single point on a slab in our DFT code, with a search for lower electronic states, 2 runs (112 to 142 atoms): 207 to 345 s each on 16 vCPUs (AMD EPYC, Intel Xeon).", "optB88-vdW single point on a slab in our DFT code, with a search for lower electronic states, 2 runs (112 to 142 atoms): 58 to 196 s each on 16 vCPUs (AMD EPYC, Intel Xeon).", "RPBE single point on a slab in our DFT code, with a search for lower electronic states, 2 runs (112 to 142 atoms): 37 to 45 s each on 16 vCPUs (AMD EPYC).", "searches for saddles and their ends with a learned potential, and not DFT (142 atoms): 19 s on one shared H100.", "rev-vdW-DF2 force constants of an adsorbate by finite differences in our DFT code, 5 runs (142 atoms): 868 to 3,559 s each on 16 vCPUs (AMD EPYC, Intel Xeon)."]}